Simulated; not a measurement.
{"formula": "V3GaC2", "space_group": "P6_3/mmc", "property": "shifts of the vibrations at Γ with pressure", "method": {"name": "harmonic modes at Γ, from force constants by perturbation theory in r²SCAN, in cells with 2% less and more volume, with the shape and atoms relaxed", "program": "The DFT code, with our own scripts for the modes and their slopes", "known_error": "In our only test on a metal, Sb, the slope was nearly twice the measured one, while in 14 insulators without moments, half of 62 measured slopes, all under 10 cm⁻¹ per GPa, were met within 0.4."}, "notes": ["A Grüneisen parameter is −d ln ν/d ln V, and a slope is that times the frequency over the bulk modulus, both at zero pressure and 0 K.", "In our tests, two codes' Grüneisen parameters differed by up to 0.15 for lines above 170 cm⁻¹, and mostly by up to 0.4 for those from 90 to 150, and none under 90 was compared. For a line near 90 cm⁻¹ that pressure softens fast, they were −5.9 and −4.4.", "In our tests on 20 non-magnetic metals in r²SCAN, 1.5 times the k-points along each axis changed the highest line's Grüneisen parameter by 3% or less in 18, and by 10 and 14% in the other two.", "The k-points can move a metal's low modes far: in our tests a denser mesh raised one by half in one metal, and made a large imaginary one real in another."], "caution": "Some of these results are doubtful; see the notes after them.", "structure": {"cell": {"a": 2.919, "c": 17.603}, "sites": [["V", "2a", 0, 0, 0], ["V", "4f", "1/3", "2/3", 0.1303], ["Ga", "2b", 0, 0, 0.25], ["C", "4f", "1/3", "2/3", 0.57]], "relaxed_in": "r²SCAN", "starting_structure": "a calculated one, made by putting other elements into a structure from the Materials Project or the Crystallography Open Database and relaxing it with the learned potential PET-OMat"}, "values": {"highest_mode_slope_cm-1_per_GPa": 2.6, "highest_mode_gruneisen_parameter": 0.81, "least_gruneisen_parameter_of_modes_from_50_cm-1": 0.78, "modes": [{"frequency_cm-1": 83, "symmetry": "E2u", "allowed_in": "neither Raman nor infrared", "gruneisen_parameter": 2.0, "slope_cm-1_per_GPa": 0.8, "kinetic_energy_and_motion": "V 87%"}, {"frequency_cm-1": 88, "symmetry": "E2g", "allowed_in": "Raman", "gruneisen_parameter": 2.0, "slope_cm-1_per_GPa": 0.8, "kinetic_energy_and_motion": "Ga 90%"}, {"frequency_cm-1": 116, "symmetry": "E1u", "allowed_in": "infrared", "gruneisen_parameter": 2.6, "slope_cm-1_per_GPa": 1.4, "kinetic_energy_and_motion": "Ga 71%, V 25%"}, {"frequency_cm-1": 127, "symmetry": "B2u", "allowed_in": "neither Raman nor infrared", "gruneisen_parameter": 2.3, "slope_cm-1_per_GPa": 1.4, "kinetic_energy_and_motion": "V 87%"}, {"frequency_cm-1": 155, "symmetry": "B1g", "allowed_in": "neither Raman nor infrared", "gruneisen_parameter": 1.4, "slope_cm-1_per_GPa": 1.0, "kinetic_energy_and_motion": "Ga 75%, V 24%"}, {"frequency_cm-1": 175, "symmetry": "E2g", "allowed_in": "Raman", "gruneisen_parameter": 1.51, "slope_cm-1_per_GPa": 1.2, "kinetic_energy_and_motion": "V 85%"}, {"frequency_cm-1": 182, "symmetry": "E1g", "allowed_in": "Raman", "gruneisen_parameter": 1.33, "slope_cm-1_per_GPa": 1.1, "kinetic_energy_and_motion": "V 94%"}, {"frequency_cm-1": 232, "symmetry": "A2u", "allowed_in": "infrared", "gruneisen_parameter": 2.37, "slope_cm-1_per_GPa": 2.5, "kinetic_energy_and_motion": "Ga 68%, V 29%"}, {"frequency_cm-1": 246, "symmetry": "E1u", "allowed_in": "infrared", "gruneisen_parameter": 1.44, "slope_cm-1_per_GPa": 1.6, "kinetic_energy_and_motion": "V 99%"}, {"frequency_cm-1": 254, "symmetry": "E2u", "allowed_in": "neither Raman nor infrared", "gruneisen_parameter": 1.4, "slope_cm-1_per_GPa": 1.6, "kinetic_energy_and_motion": "V 100%"}, {"frequency_cm-1": 284, "symmetry": "A1g", "allowed_in": "Raman", "gruneisen_parameter": 1.22, "slope_cm-1_per_GPa": 1.6, "kinetic_energy_and_motion": "V 95%"}, {"frequency_cm-1": 310, "symmetry": "B1g", "allowed_in": "neither Raman nor infrared", "gruneisen_parameter": 1.79, "slope_cm-1_per_GPa": 2.6, "kinetic_energy_and_motion": "V 72%, Ga 25%"}, {"frequency_cm-1": 378, "symmetry": "B2u", "allowed_in": "neither Raman nor infrared", "gruneisen_parameter": 1.16, "slope_cm-1_per_GPa": 2.0, "kinetic_energy_and_motion": "V 100%"}, {"frequency_cm-1": 379, "symmetry": "A2u", "allowed_in": "infrared", "gruneisen_parameter": 1.19, "slope_cm-1_per_GPa": 2.1, "kinetic_energy_and_motion": "V 96%"}, {"frequency_cm-1": 601, "symmetry": "A2u", "allowed_in": "infrared", "gruneisen_parameter": 1.39, "slope_cm-1_per_GPa": 3.9, "kinetic_energy_and_motion": "C 87%; stretches V–C"}, {"frequency_cm-1": 601, "symmetry": "B2u", "allowed_in": "neither Raman nor infrared", "gruneisen_parameter": 1.39, "slope_cm-1_per_GPa": 3.9, "kinetic_energy_and_motion": "C 87%; stretches V–C"}, {"frequency_cm-1": 641, "symmetry": "E1u", "allowed_in": "infrared", "gruneisen_parameter": 1.1, "slope_cm-1_per_GPa": 3.3, "kinetic_energy_and_motion": "C 87%; stretches V–C"}, {"frequency_cm-1": 643, "symmetry": "E2u", "allowed_in": "neither Raman nor infrared", "gruneisen_parameter": 1.08, "slope_cm-1_per_GPa": 3.2, "kinetic_energy_and_motion": "C 87%; stretches V–C"}, {"frequency_cm-1": 651, "symmetry": "E2g", "allowed_in": "Raman", "gruneisen_parameter": 1.0, "slope_cm-1_per_GPa": 3.0, "kinetic_energy_and_motion": "C 94%; stretches V–C"}, {"frequency_cm-1": 653, "symmetry": "E1g", "allowed_in": "Raman", "gruneisen_parameter": 0.98, "slope_cm-1_per_GPa": 3.0, "kinetic_energy_and_motion": "C 94%; stretches V–C"}, {"frequency_cm-1": 697, "symmetry": "B1g", "allowed_in": "neither Raman nor infrared", "gruneisen_parameter": 0.78, "slope_cm-1_per_GPa": 2.5, "kinetic_energy_and_motion": "C 95%; stretches V–C"}, {"frequency_cm-1": 699, "symmetry": "A1g", "allowed_in": "Raman", "gruneisen_parameter": 0.81, "slope_cm-1_per_GPa": 2.6, "kinetic_energy_and_motion": "C 95%; stretches V–C"}], "bulk_modulus_GPa": 215, "percent_change_of_axes_for_1_percent_of_volume": {"a": 0.33, "c": 0.34}}, "ground_state": {"method": "r²SCAN", "program": "dft", "energy_above_hull_meV_per_atom": 0, "magnetic_order": "none"}, "notes_on_the_results": {"notes": ["If it's really a metal, free electrons largely hide the infrared lines.", "A separate calculation of its harmonic spectrum, by frozen waves, found no imaginary mode at its own wavevectors."]}, "run_times": {"this_property": ["r²SCAN relaxation in a fixed cell, 3 runs (12 atoms, 867 k-points): from 25 s (4 steps) to 30 s (3 steps) on 4 vCPUs, summing to 81 s.", "r²SCAN relaxation in a fixed cell, 2 runs (12 atoms, 867 k-points): 11 s (2 steps) and 15 s (3 steps) on 16 vCPUs (Intel Xeon).", "r²SCAN DFPT Γ-point phonons with their ground state, 3 runs (12 atoms, 867 k-points): 12 to 16 min each on 16 vCPUs (Intel Xeon), summing to 41 min.", "Together these used 11 vCPU-hours."]}}